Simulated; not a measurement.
{"formula": "In3GaAs4", "space_group": "P-43m", "property": "point defect", "of": {"defect": "Sn on In's site"}, "method": {"name": "HSE06 supercell at one k-point, with the atoms held where r²SCAN+rVV10 left them after a search in PBEsol, and corrected for its size", "program": "VASP 6.6.1, with our DFT code for the band gap and the permittivities, and pydefect 0.10.1 for the correction", "known_error": "Twenty donors' levels were 0.13 eV from measured ones on average, but the eight deeper than 0.1 eV were 0.3 off and the worst 1.2."}, "notes": ["A shallow level's depth isn't the hybrid's own, since the model takes its mass and permittivity from the study in r²SCAN."], "caution": "Some of these results are doubtful; see the notes after them.", "structure": {"cell": {"a": 5.973}, "sites": [["In", "3c", 0, 0.5, 0.5], ["Ga", "1a", 0, 0, 0], ["As", "4e", 0.2395, 0.2395, 0.2395]], "relaxed_in": "r²SCAN+rVV10", "starting_structure": "an ordered model of a disordered alloy, made by putting other elements into a structure from the Materials Project or the Crystallography Open Database and relaxing it with the learned potential PET-OMat"}, "values": {"host_band_gap_eV": 0.58, "stable_charges": [1, 0], "transition_levels": [{"charges": "+1/0", "above_valence_band_eV": 0.58, "below_conduction_band_eV": 0.0, "kind": "shallow donor"}]}, "ground_state": {"method": "r²SCAN+rVV10", "program": "our DFT code", "energy_above_hull_meV_per_atom": 15, "magnetic_order": "none"}, "notes_on_the_results": {"notes": ["Charges from +1 to −1 were calculated, in a supercell of 48 atoms whose images lie 10.3 Å apart. There, at one mean-value k-point, away from Γ, VASP relaxed eight defect structures with PBEsol, and then, with r²SCAN+rVV10, the best at each charge that the defect held. A relaxation stops, often at its first step in the second functional, once it is predicted to gain under 4 meV more in the first or 8 meV in the second, and that gain is counted. One that runs out of steps may have up to 50 meV left. The size correction (after Kumagai and Oba) uses a static permittivity of 14.5, from our DFT code's perturbation theory with r²SCAN. That functional gives this crystal a direct gap of only 0.28 eV, so the permittivity is a rough one, from a coarse k-mesh that avoids the points of high symmetry.", "VASP then ran HSE06 on two of the defect's structures and on the perfect cell, with the atoms held. Those are the states that were stable in r²SCAN or might become so, and the hybrid hasn't tested any other charge. The valence-band top is the perfect cell's highest level, moved by r²SCAN's step from its k-point to the true top, and the gap of 0.6 eV is HSE06's by our DFT code.", "As the Fermi level rises through the gap, the defect's charge goes from +1 to 0. (+1/0) is shallow: no deeper state of its electron was found, and a hydrogen-like model with a calculated band mass of 0.052 free-electron masses binds it by under 0.01 eV. No negative state was found to be stable in the gap.", "Counting from the valence-band top, the study from r²SCAN+rVV10's energies, in the same gap, has (+1/0) shallow, under 0.01 eV from the conduction-band bottom by a hydrogen-like model.", "At a charge of +1, it has 4 As at 2.62 Å, where In had 4 As at 2.62 Å.", "A DX centre isn't ruled out, since the search has missed that deep state of charge −1 in other such donors. With so narrow a gap in r²SCAN the bands are far from parabolic, so the band mass is rough, and so is a shallow level's depth. Only the nearest neighbours are listed, so longer bonds may be left out.", "The remaining notes are on the crystal's structure and ground state.", "In r²SCAN+rVV10, a gap as narrow as this crystal's is often half the real one, or less."]}, "run_times": {"this_property": ["Our DFT code, r²SCAN single point, 2 runs (8 atoms): 9 s (54 k-points) and 15 s (256 k-points) on 4 vCPUs (Intel Xeon).", "Our DFT code, r²SCAN single point with band energies, 4 runs (8 atoms): from 9 s (5×5×5 k-mesh, bands at 4 k-points) to 16 s (108 k-points, bands at 51 k-points) on 4 vCPUs, summing to 47 s.", "Our DFT code, HSE06 single point with band energies, 2 runs (8 atoms, 5×5×5 k-mesh): 37 s (bands at 1 k-point) and 44 s (bands at 3 k-points) on 16 vCPUs (AMD EPYC).", "Our DFT code, r²SCAN DFPT permittivity and Born charges with their ground state (8 atoms, 54 k-points): 3.3 min on 4 vCPUs (Intel Xeon).", "Our DFT code, r²SCAN DFPT Γ-point phonons with their ground state (8 atoms, 54 k-points): 17 min on 4 vCPUs (Intel Xeon).", "pydefect, finite-size charge corrections, 8 runs: 2 to 4 s each on 4 vCPUs (Intel Xeon), summing to 18 s.", "Its runs, timed or not, include those on the perfect crystal, and the semilocal search for the defect's structures."]}}